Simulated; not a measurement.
{"formula": "Zn3SeS2", "space_group": "Cc", "property": "refractive index and optical absorption", "method": {"name": "r²SCAN by independent particles, moved to HSE06's gap, without excitons, local fields, phonons or spin–orbit coupling", "program": "dft", "known_error": "In our tests on 54 crystals with direct gaps over 1.2 eV, it missed the refractive index measured below the gap by 3% on average, while Abbe numbers were about a quarter too high, and absorption near the edge was often only half the measured."}, "notes": ["The onsets share the error of HSE06's gap. In our tests on 150 semiconductors to which it gave 1 to 4 eV, HSE06 missed the measured gap by 0.3 eV on average, and was up to about 1 eV too narrow in ionic ones.", "The remaining notes are on the crystal's structure and ground state.", "The gap in r²SCAN is typically 20 to 30% too narrow, by our tests."], "caution": "Some of these results are doubtful; see the notes after them.", "structure": {"cell": {"a": 6.712, "b": 11.627, "c": 6.709, "beta": 109.44}, "sites": [["Zn", "4a", 0, 0.0828, 0], ["Zn", "4a", 0.0154, 0.2437, 0.5009], ["Zn", "4a", 0.0186, 0.4101, 0.0133], ["Se", "4a", 0.3861, 0.0848, 0.129], ["S", "4a", 0.3858, 0.2524, 0.6301], ["S", "4a", 0.3866, 0.417, 0.1297]], "relaxed_in": "r²SCAN", "starting_structure": "a calculated one from the Alexandria database"}, "values": {"refractive_index_at_long_wavelengths": 2.35, "electronic_permittivity": 5.51, "refractive_index_at_589_nm": 2.46, "birefringence_at_long_wavelengths": 0.0, "birefringence_at_589_nm": 0.001, "abbe_number": 16, "onset_of_direct_absorption_at_1_per_μm_eV": 3.04, "onset_above_band_gap_eV": 0.05, "onset_of_direct_absorption_at_10_per_μm_eV": 4.21, "direct_absorption_at_589_nm_per_μm": 0, "efficiency_of_an_ideal_solar_cell_0.5_μm_thick_by_direct_absorption_percent": 4.1}, "ground_state": {"method": "r²SCAN", "program": "dft", "energy_above_hull_meV_per_atom": 6, "magnetic_order": "none"}, "notes_on_the_results": {"notes": ["Every transition is moved up by 0.62 eV, which makes the least direct gap 2.99 eV, as in HSE06. That is also its band gap.", "The transition across r²SCAN's least direct gap, at Γ, is allowed: its Kane energy 2|p|²/m is 12 eV, as a mean over polarisations. That is summed over the 3 transitions within about 0.03 eV of the lowest.", "The polarisations' onsets lie close together: their spread, from where one reaches 1 per μm to where all do, is 0.04 eV.", "Up to 10 eV, the mean ε₂, smoothed, has peaks of 16 at 6.8 eV and 8.6 at 8.4 eV.", "Sunlight (AM1.5G) offers 1.9 mA/cm² above the band gap of 2.99 eV, of which a film 500 nm thick on a mirror, with no reflection at its front, absorbs 1.7. With only the radiative loss of a perfect absorber with that gap, a film's efficiency would be 4.1%.", "Spin–orbit coupling, which is left out, narrows the band gap by 0.05 eV, and may move the onsets by as much."]}, "run_times": {"this_property": ["HSE06 single point with band energies (12 atoms, 36 k-points, bands at 1 k-point): 47 s on 16 vCPUs (AMD EPYC).", "r²SCAN single point with independent-particle optics, 2 runs (12 atoms, 80 k-points): 45 s (1 k-point for the optics, 20 empty bands) and 7.2 min (48 empty bands) on 4 vCPUs.", "Together these used 44 vCPU-minutes."]}}